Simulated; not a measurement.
{"formula": "Y3CrO6", "space_group": "R-3", "property": "lattice thermal conductivity", "of": {"temperature_K": 300}, "method": {"name": "the phonons' Boltzmann equation with three-phonon, four-phonon and isotope scattering but none by spins, and wave-like tunnelling between branches, on forces from r²SCAN+U", "program": "The DFT code, phono3py 4.13 and FourPhonon 1.3, with our own scripts for the force constants", "known_error": "In our test of r²SCAN near 300 K on 44 crystals that are bonded in three dimensions, it lay typically 13% above single crystals' measured values and 50% above polycrystals', and one in ten was off by a factor of 2. None of those was a metal or a magnet, or held hydrogen."}, "notes": ["The conductivity is a mean over directions, for the perfect lattice as it is at 0 K, whether or not that survives to this temperature.", "The force constants were fitted to the forces in 70 randomly displaced supercells, with Born charges found by perturbation theory with PBEsol+U, on the crystal as relaxed in that, with a U of 2.8 eV on Cr.", "The forces are those of the ferromagnetic state that was calculated, at 0 K. Heat that the spins carry is left out, and so is their scattering of phonons. That scattering would lower the lattice's part, above all where the spins are disordered. In our test at 300 K, MnF₂, MnO and MnTe, and NiO and Fe₂O₃ with a U, came out at 0.7 to 1.4 times their measured conductivities, but Cr₂O₃ at 3.4 times.", "The strongest bonds set the cubic forces' share, which says little of a loosely held atom.", "The carriers' medians are weighted by the heat that each mode carries, and that of the free path needn't be the product of the other two. These medians follow whichever modes still carry the heat, so more scattering can raise them.", "Branches are counted from the lowest at each wavevector.", "The phonons' mesh has 375 wavevectors, and a listed mode's share of the heat is that of all its equivalent wavevectors together. The modes nearest Γ also stand for the longer waves that the mesh misses, so their shares, and those of the lowest frequencies, depend on the mesh.", "Tunnelling between branches is in the conductivity, and is left out of the shares of the heat and of the medians.", "The crystal is taken as perfectly ordered, and any mixing of its elements on one kind of site, as in a solid solution, would usually lower the conductivity, and greatly if their masses differ widely.", "An element's sites are numbered in the order in which the structure lists them.", "The heat capacity and the diffusivity too are the vibrations' alone.", "Wavevectors q are in the reciprocal axes of the conventional cell.", "The remaining notes are on the crystal's structure and ground state.", "In our tests on oxides, the gap in r²SCAN with a U missed measured ones by 0.5 eV on average, and was about as often too wide as too narrow.", "r²SCAN+U can choose the wrong magnetic order, or give one to a crystal that really has none."], "caution": "The crystal's structure or ground state is in some doubt; see the notes after the results.", "values": {"conductivity_W_per_m_K": 13, "conductivity_by_axis_W_per_m_K": {"a": 14, "b": 14, "c": 12}, "isotopically_pure_conductivity_W_per_m_K": 13, "conductivity_in_100_nm_grains_W_per_m_K": 6.6, "conductivity_by_axis_within_one_100_nm_grain_W_per_m_K": {"a": 7.1, "b": 7.1, "c": 5.6}, "frequency_below_which_heat_is_carried_in_100_nm_grains_cm-1": {"50%": 91, "90%": 208}, "percent_of_heat_by_the_lowest_three_branches_in_100_nm_grains": 65, "lattice_thermal_diffusivity_mm2_per_s": 5.5, "isochoric_heat_capacity_MJ_per_m3_K": 2.43, "heat_carriers": {"median_free_path_nm": 130, "median_speed_km_per_s": 3.5, "median_lifetime_ps": 30, "percent_of_heat_capacity_that_carries_half_the_heat": 0.56}, "frequency_below_which_heat_is_carried_cm-1": {"50%": 65, "90%": 160}, "percent_of_heat_by_frequency_cm-1": {"0 to 25": 5, "25 to 50": 26, "50 to 75": 34, "75 to 100": 12, "100 to 125": 8, "125 to 150": 4, "150 to 175": 3, "175 to 200": 2, "200 to 225": 2, "over 225": 4}, "percent_of_heat_by_branch": {"1": 25, "2": 31, "3": 26, "4": 2, "5": 2, "6": 1, "7 to 60": 13}, "modes_that_carry_the_most_heat": [{"branch": 3, "at": "q = (1/5, 0, 0)", "equivalent_wavevectors": 6, "frequency_cm-1": 60, "speed_km_per_s": 7.1, "lifetime_ps": 44, "percent_of_heat": 8.4}, {"branch": 2, "at": "q = (1/5, 0, 0)", "equivalent_wavevectors": 6, "frequency_cm-1": 34, "speed_km_per_s": 4.1, "lifetime_ps": 91, "percent_of_heat": 5.7}, {"branch": 3, "at": "q = (0, 1/5, 1/5)", "equivalent_wavevectors": 6, "frequency_cm-1": 73, "speed_km_per_s": 6.9, "lifetime_ps": 30, "percent_of_heat": 4.2}, {"branch": 1, "at": "q = (1/5, 0, 0)", "equivalent_wavevectors": 6, "frequency_cm-1": 28, "speed_km_per_s": 3.3, "lifetime_ps": 93, "percent_of_heat": 3.8}, {"branch": 3, "at": "q = (1/5, 0, 1/5)", "equivalent_wavevectors": 6, "frequency_cm-1": 71, "speed_km_per_s": 6.8, "lifetime_ps": 24, "percent_of_heat": 3.3}, {"branch": 2, "at": "q = (1/5, 0, 1/5)", "equivalent_wavevectors": 6, "frequency_cm-1": 41, "speed_km_per_s": 4.0, "lifetime_ps": 68, "percent_of_heat": 3.2}, {"branch": 1, "at": "q = (0, 0, 1/5)", "equivalent_wavevectors": 2, "frequency_cm-1": 22, "speed_km_per_s": 3.5, "lifetime_ps": 220, "percent_of_heat": 2.6}, {"branch": 2, "at": "q = (0, 0, 1/5)", "equivalent_wavevectors": 2, "frequency_cm-1": 22, "speed_km_per_s": 3.5, "lifetime_ps": 220, "percent_of_heat": 2.6}], "heat_capacity_weighted_anharmonic_linewidth_percent_of_frequency": 1.1, "cubic_forces_at_classical_thermal_displacements_percent_of_harmonic": 14, "four_phonon_percent_of_heat_carrying_phonons_scattering": 2, "tunnelling_percent_of_conductivity": 3}, "structure": {"cell": {"a": 9.345, "c": 10.662}, "sites": [["Y", "18f", 0.0426, 0.2676, 0.2017], ["Cr", "3a", 0, 0, 0], ["Cr", "3b", 0, 0, 0.5], ["O", "18f", 0.0279, 0.1841, 0.8868], ["O", "18f", 0.0284, 0.2021, 0.4031]], "relaxed_in": "r²SCAN+U (U = 1 eV on Cr)", "starting_structure": "a calculated one from the Alexandria database"}, "ground_state": {"method": "r²SCAN+U", "program": "dft", "energy_above_hull_meV_per_atom": 30, "magnetic_order": "ferromagnetic", "kind_of_order_is_decided_in_this_method": false}, "notes_on_the_results": {"notes": ["The conductivity would be 2% higher without four-phonon scattering, and unchanged in the relaxation-time approximation.", "Our own correction for the longest sound waves, which phono3py's mesh samples poorly, gives 17% of the conductivity.", "The grains' walls are taken to scatter every phonon. The conductivity in grains includes 0.40 W/(m K) of tunnelling, which was calculated again with the walls' scattering added to the modes' widths. The values by axis within one grain include tunnelling.", "Tunnelling isn't calculated again for the mean values without four-phonon scattering and with one isotope of each element, but is held at 0.40 W/(m K).", "By the fitted force constants, the lowest optical mode at Γ is 119 cm⁻¹, with 80% of its kinetic energy on Y and 16% on O; and the lowest mode of the waves that double the cell, at q = (1/2, 0, 1/2), is 79 cm⁻¹, with 73% of its kinetic energy on Y and 18% on O (14% on O2). A mode can be low because its atoms are heavy, so these shares needn't show which atom is held most loosely.", "A separate calculation of its harmonic spectrum, by frozen waves, found no imaginary mode at its own wavevectors.", "The remaining notes are on the crystal's structure and ground state.", "The magnetic order is undecided, since the lowest states are too close to rank with confidence."]}, "run_times": {"this_property": ["Drawing of randomly displaced supercells: 2 s on 4 vCPUs (AMD EPYC).", "r²SCAN+U single point, 74 runs (spin-polarised): from 11 s (60 atoms, 4 k-points) to 66 s (100 atoms, 2×2×2 k-mesh) on 16 vCPUs, summing to 33 min.", "PBEsol+U single point (20 atoms, 54 k-points, spin-polarised): 12 s on 4 vCPUs (AMD EPYC).", "PBEsol+U single point (20 atoms, 160 k-points, spin-polarised): 10 s on 16 vCPUs (AMD EPYC).", "PBEsol+U relaxation (20 atoms, 54 k-points, spin-polarised, 5 steps): 11 s on 16 vCPUs (AMD EPYC).", "PBEsol+U single point with band energies, 3 runs (20 atoms, 160 k-points, spin-polarised): from 18 s (bands at 55 k-points) to 20 s (bands at 30 k-points) on 16 vCPUs, summing to 56 s.", "PBEsol+U DFPT permittivity and Born charges with their ground state (20 atoms, 54 k-points, further k-points of its own for the field's response, spin-polarised): 32 s on 16 vCPUs (AMD EPYC).", "phono3py and FourPhonon, phonon Boltzmann transport with three-phonon scattering and randomly sampled four-phonon processes, after a fit of force constants to given forces (20 atoms, 375 three-phonon q-points): 6.0 min on 16 vCPUs (AMD EPYC).", "Together these used 11 vCPU-hours."]}}